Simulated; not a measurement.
{"formula": "BiOF", "space_group": "Pnma", "property": "refractive index and optical absorption", "method": {"name": "r²SCAN+rVV10 by independent particles, moved to HSE06's gap, without excitons, local fields, phonons or spin–orbit coupling", "program": "dft", "known_error": "In our tests on 54 crystals with direct gaps over 1.2 eV, it missed the refractive index measured below the gap by 3% on average, while Abbe numbers were about a quarter too high, and absorption near the edge was often only half the measured."}, "notes": ["Local fields would lower the index and the absorption most for light polarised perpendicular to its chains. If p, d or f levels of Bi form a band edge, spin–orbit coupling mixes them, which can brighten a weak or forbidden transition, though not one that parity forbids, and can shrink the spread between polarisations.", "The onsets share the error of HSE06's gap. In our tests on 56 compounds of Tl, Pb or Bi, HSE06 without spin–orbit coupling missed the measured gap by 0.5 eV on average, and was usually too wide.", "Coordinates of k are in the reciprocal axes of the conventional cell.", "The remaining notes are on the crystal's structure and ground state.", "Without spin–orbit coupling, a wide gap in r²SCAN+rVV10 of an oxide of Bi is typically within about 10% of the measured edge of absorption.", "With spin–orbit coupling a gap in r²SCAN+rVV10 is usually too narrow, so it needn't be nearer the real one than the gap without."], "caution": "Some of these results are doubtful; see the notes after them.", "values": {"refractive_index_at_long_wavelengths": 2.16, "electronic_permittivity": 4.67, "refractive_index_at_589_nm": 2.22, "refractive_index_at_589_nm_by_polarisation": {"along a": 2.2, "along b": 2.28, "along c": 2.18}, "birefringence_at_long_wavelengths": 0.099, "birefringence_at_589_nm": 0.104, "abbe_number": 27, "onset_of_direct_absorption_at_1_per_μm_eV": 4.67, "onset_above_band_gap_eV": 0.09, "onset_of_direct_absorption_at_10_per_μm_eV": 5.0, "direct_absorption_at_589_nm_per_μm": 0, "efficiency_of_an_ideal_solar_cell_0.5_μm_thick_by_direct_absorption_percent": 0.0}, "measured": ["Measured on BiOF (zavaritskite, P4/nmm): refractive index 2.213 (at 589 nm).", "Measured on BiOF (zavaritskite, P4/nmm): refractive index 2.213 (at 589 nm, in the basal plane)."], "structure": {"cell": {"a": 6.227, "b": 3.742, "c": 7.329}, "sites": [["Bi", "4c", 0.2194, 0.25, 0.0888], ["O", "4c", 0.3626, 0.25, 0.4353], ["F", "4c", 0.4519, 0.25, 0.8328]], "relaxed_in": "r²SCAN+rVV10", "starting_structure": "a calculated one from the Materials Project"}, "ground_state": {"method": "r²SCAN+rVV10", "program": "dft", "energy_above_hull_meV_per_atom": 14, "magnetic_order": "none"}, "notes_on_the_results": {"notes": ["Every transition is moved up by 0.74 eV, which makes the least direct gap 4.63 eV, as in HSE06. The band gap in HSE06 is 4.57 eV, and without phonons nothing is absorbed between the two.", "The transition across r²SCAN+rVV10's least direct gap, at a point near k = (0.37, 0, 0.33), is weak: its Kane energy 2|p|²/m is 0.10 eV, as a mean over polarisations (0.22 along a, 0.00 along b and 0.08 along c). The first transition at that point whose mean Kane energy is 1 eV or more lies 0.47 eV higher.", "Some polarisation reaches 1 per μm at 4.65 eV, and at 4.86 eV all of them do, a spread of 0.21 eV. By axis, it is first reached at 4.66 eV along a, 4.86 eV along b and 4.65 eV along c.", "Up to 12 eV, the mean ε₂, smoothed by 0.1 eV, has peaks of 5.3 at 5.8 eV, 7.5 at 6.8 eV and 9.2 at 8.2 eV.", "Spin–orbit coupling, which is left out, narrows the least direct gap by 0.44 eV, and may move the onsets by as much.", "The remaining notes are on the crystal's structure and ground state.", "The crystal lies 14 meV per atom above another structure of this formula, a measured one (COD 1008842) in space group P4/nmm."]}, "run_times": {"this_property": ["HSE06 single point with band energies (12 atoms, 45 k-points, bands at 9 k-points): 16 s on 16 vCPUs (AMD EPYC).", "r²SCAN+rVV10 single point with independent-particle optics (12 atoms, 108 k-points, 93 bands, k·p interpolation between the k-points): 33 s on 4 vCPUs (AMD EPYC).", "r²SCAN+rVV10 single point with independent-particle optics (12 atoms, 108 k-points, 1 k-point for the optics, 22 empty bands): 16 s on 4 vCPUs (AMD EPYC).", "Together these used 7.5 vCPU-minutes."]}}